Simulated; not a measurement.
{"formula": "Zn3TeS2", "space_group": "Cc", "property": "point defect", "of": {"defect": "interstitial Te"}, "method": {"name": "r²SCAN supercell at one k-point, searched from several starting structures in PBEsol, corrected for its size, and set against HSE06's band edges", "program": "VASP 6.6.1, with our DFT code for the band edges and the permittivity, and pydefect 0.10.1 for the correction"}, "notes": ["Charges from +2 to −2 were calculated, in a supercell of 48 atoms whose images lie 10.5 Å apart. There, at one mean-value k-point, away from Γ, VASP relaxed 22 defect structures with PBEsol, and then, with r²SCAN, the best at each charge that the defect held. A relaxation stops, often at its first step in the second functional, once it is predicted to gain under 4 meV more in the first or 8 meV in the second, and that gain is counted. One that runs out of steps may have up to 50 meV left. The size correction (after Kumagai and Oba) uses a static permittivity of 9.6 to 9.7 by axis.", "The remaining notes are on the crystal's structure and ground state.", "The gap in r²SCAN is typically 20 to 30% too narrow, by our tests."], "caution": "Some of these results are doubtful; see the notes after them.", "values": {"host_band_gap_eV": 2.58, "stable_charges": [2, 1, 0], "transition_levels": [{"charges": "+2/+1", "above_valence_band_eV": 0.31, "below_conduction_band_eV": 2.27}, {"charges": "+1/0", "above_valence_band_eV": 0.56, "below_conduction_band_eV": 2.01}], "formation_energy_with_fermi_level_at_valence_band_top_eV": {"+2": 2.35, "+1": 2.66, "0": 3.22, "-2": 8.51}, "formation_energy_with_fermi_level_in_mid_gap_eV": 3.22, "growth_for_these_energies": {"favours_the_defect": "most", "chemical_potentials_from_elements_at_0_K_eV": {"Te": 0.0}, "in_equilibrium_with": ["the phases into which the crystal would decompose, in its place", "elemental Te"]}, "opposite_growth": {"chemical_potentials_from_elements_at_0_K_eV": {"Te": -1.14}, "in_equilibrium_with": ["the phases into which the crystal would decompose, in its place", "elemental Zn", "solid ZnTe from the Materials Project"], "adds_to_formation_energy_eV": 1.14}, "unpaired_electrons": {"+2": 0, "+1": 1, "0": 0}, "capture_of_a_carrier": {"charge_before": 1, "captures": "electron", "zero_phonon_line_eV": 2.02, "relaxation_energy_eV": 0.34, "mean_phonon_energy_meV": 25, "huang_rhys_factor": 13.3, "classical_barrier_to_nonradiative_capture_eV": 2.08, "emission_peak_if_radiative_eV": 1.68, "emission_width_at_300_K_eV": 0.32}}, "structure": {"cell": {"a": 6.892, "b": 11.947, "c": 6.883, "beta": 109.35}, "sites": [["Zn", "4a", 0, 0.0813, 0], ["Zn", "4a", 0.0364, 0.2355, 0.5024], ["Zn", "4a", 0.0448, 0.3992, 0.0326], ["Te", "4a", 0.4021, 0.0859, 0.1348], ["S", "4a", 0.4005, 0.2568, 0.6369], ["S", "4a", 0.4021, 0.4171, 0.1359]], "relaxed_in": "r²SCAN", "starting_structure": "a calculated one from the Alexandria database"}, "ground_state": {"method": "r²SCAN", "program": "our DFT code", "energy_above_hull_meV_per_atom": 42, "magnetic_order": "none"}, "notes_on_the_results": {"notes": ["Aligned by the mean electrostatic potential, HSE06's valence-band top lies 0.33 eV below r²SCAN's, and its conduction-band bottom 0.20 eV above r²SCAN's, whose gap is 2.05 eV with the supercell's settings. These values leave out spin–orbit coupling, which narrows the ground state's gap by 0.10 eV. Unless it is said below, a deep level stays put while those edges move, so its depth changes by that edge's shift.", "No negative state was found to be stable in the gap (though the crossing (0/−2) lies only 0.07 eV inside the conduction band).", "At a charge of 0, it has 1 S at 2.33 Å and 3 Zn at 2.56 to 2.63 Å, and one S atom has moved 1.7 Å away from it. At a charge of +1, with one unpaired electron and 38% of the atoms' spin on one S, it has 1 S at 2.34 Å and 3 Zn at 2.58 to 2.73 Å, and one S atom has moved 1.6 Å away from it. At a charge of +2, it has 2 Zn at 2.66 to 2.92 Å, 2 Te at 2.73 Å and 1 S at 3.04 Å, and one Zn atom has moved 1.7 Å away from it.", "At a charge of −2 it or the atoms near it can rearrange, but the best such structure that was found misses being stable by 0.13 eV where it comes nearest: it has 3 Zn at 2.48 to 2.50 Å, and 3 S atoms have moved 0.8 to 0.9 Å away from it.", "These energies put the crystal 42 meV per atom above its competing phases of other formulas, so it is taken as level with them, which narrows the chemical potentials' range or fixes them.", "At a charge of +1 the defect can capture an electron from the conduction-band bottom, which frees 2.02 eV. The atoms then move, by 4.5 amu^½ Å in mass-weighted distance, and give 0.34 eV to phonons, so the emission peaks at 1.68 eV. Of that relaxation, 0.09 eV is the correction for the cell's size, mostly for the ions' polarisation beyond it. The motion and its forces are only those within the cell. By the forces that set off that motion, the phonons' mean energy is 25 meV, and so the Huang–Rhys factor is 13. That makes the band 0.22 eV wide at half its height in the cold, and 0.32 eV at 300 K. The two states' parabolas cross 2.1 eV up, which is the classical barrier to capture without light. Any error in HSE06's gap passes into these energies. Stiff modes rule the phonons' mean energy, so the Huang–Rhys factor is a lower bound. In our tests in GaN, this method's emission peaks were 0.15 to 0.9 eV too low.", "These further numbers aren't settled. A state at a charge of −1 isn't counted, since a carrier might trap itself more deeply. If it is counted, then by r²SCAN's own states, at +2, +1, 0, −1 and −2, (0/−1) lies 0.07 eV below the conduction-band bottom. At a charge of −1 the search for a trapped hole found one that is bound by 2.39 eV, but only 24% of it lies on its leading atom.", "The level (+2/+1) lies inside r²SCAN's own valence band, and would leave the gap if it moved with that edge to HSE06's. Each charge's spin was chosen at a k-point that splits degenerate levels, and in PBEsol unless another came close there, so a higher one may be the true one. Only its likeliest places were calculated, so a lower one may have been missed. Only the nearest neighbours are listed, so longer bonds may be left out. HSE06 often makes so wide a gap too narrow, by a few tenths of an eV or, in the widest, by over 2 eV, so levels may lie further from one edge or both than is given, and one just inside the true gap may be missed. The edges' error also passes into the formation energies of charged states, and of those with a shallow or localised carrier."], "on_the_method": {"known_error": "This sort of defect wasn't checked systematically, but donors' levels deeper than 0.1 eV were 0.4 eV from measured ones on average, and anion vacancies' 0.6 eV; formation energies were 0.5 eV off for Schottky and Frenkel pairs, nearly all in halides, and a like calculation of neutral oxygen vacancies was 0.8 eV off."}}, "run_times": {"this_property": ["Our DFT code, r²SCAN single point (12 atoms, 36 k-points): 11 s on 4 vCPUs (Intel Xeon 6975P-C).", "Our DFT code, HSE06 single point (12 atoms, 36 k-points): 83 s on 16 vCPUs (Intel Xeon).", "Our DFT code, r²SCAN single point with band energies (12 atoms, 80 k-points, bands at 4 k-points): 13 s on 4 vCPUs (Intel Xeon 6975P-C).", "Our DFT code, r²SCAN DFPT Γ-point phonons, permittivity and Born charges with their ground state (12 atoms, 4×4×4 k-mesh, further k-points of its own for the field's response): 1.8 min on 16 vCPUs (AMD EPYC).", "pydefect, finite-size charge corrections, 27 runs: 1 to 3 s each on 4 vCPUs (AMD EPYC), summing to 59 s.", "Its runs, timed or not, include those on the perfect crystal, and any on an element, but not those behind its hull of competing phases."]}}